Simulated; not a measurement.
{"series": "Core levels after a step on hydroxylated anatase TiO₂(001), with 4.7 terminal OH per nm²: first a precursor of Ti binds at O–H and loses OMe as MeOH; and in this step H₂O replaces the grafted group's OMe with OH, releasing MeOH", "what_changes": "the rest of the precursor", "about": "These values are gathered from the members' own records, and the series may have further members that aren't given here. A pair of members is compared in the methods that have both. The methods disagree on it if two put it in opposite orders, each by more than any stated margin, and it's otherwise too close to tell if one is within that margin. Signs are counted likewise. A percentage is null where the mean size is within the margin. Agreement between methods doesn't show that they're right.", "quantities": [{"quantity": "Ti 2p3/2 binding energy from the clean face's vacuum level, in eV", "methods_and_checks": ["Plane-wave PAW DFT in VASP 6.6.1, as the difference of total energies with and without a core hole, corrected on a surface for the hole's periodic images. Each functional takes the same structure, which r²SCAN+rVV10 in our DFT code relaxed, mostly from a learned potential's proposal. Each element's binding energies are tied to one measured line, so the functionals' agreement on their size shows little, and it's their changes between members that test them. The runs have a frozen core, and on our test molecules r²SCAN's 2p shifts of Al, Si, P and S were on average 6 to 7% larger than all-electron PySCF's, by up to 0.6 eV, and some metals' were off by as large a share or more. A small shift whose initial- and final-state parts nearly cancel can be off by a larger one. A member with unlike atoms of an element gives the sort that its note names. Unless the quantity names an element, that atom can be of another element from one member to the next, as the one that binds comes first. Outside metals each face has its own zero, its vacuum level, so a change of binding energy between faces includes that of their potentials, and spectra wouldn't show it as it stands. Members can differ in their site and coverage, and their own records have the known errors."], "members": [{"member": "Ti(C₅Me₅)(OMe)₃", "note": "2p3/2 of Ti in C11H19O2Ti, bonded to 2 O and 5 C, and to O of the surface; its sort is unchecked against measurements", "r²SCAN": 462.43, "HSE06": 462.46, "PBEsol": 462.15}, {"member": "Ti(OMe)₄ monomer", "note": "2p3/2 of Ti in C2H7O3Ti, bonded to 3 O, and to 2 O of the surface; its sort is unchecked against measurements", "r²SCAN": 463.09, "HSE06": 463.3, "PBEsol": 462.69}], "agreement": {"margin": 0.1, "all methods": {"on_each_member's_sign": {"agree": 2, "disagree": 0}, "on_each_pair's_order": {"agree": 1, "disagree": 0}}, "HSE06 against r²SCAN": {"on_each_member's_sign": {"agree": 2, "disagree": 0}, "on_each_pair's_order": {"agree": 1, "disagree": 0}, "mean_difference": 0.12, "mean_absolute_difference_as_percent_of_the_mean_size": 0.0, "mean_absolute_difference_in_changes_between_members_as_percent_of_their_mean_size": 27.3}, "PBEsol against r²SCAN": {"on_each_member's_sign": {"agree": 2, "disagree": 0}, "on_each_pair's_order": {"agree": 1, "disagree": 0}, "mean_difference": -0.34, "mean_absolute_difference_as_percent_of_the_mean_size": 0.1, "mean_absolute_difference_in_changes_between_members_as_percent_of_their_mean_size": 18.2}}}, {"quantity": "O 1s binding energy from the clean face's vacuum level, in eV", "methods_and_checks": ["Plane-wave PAW DFT in VASP 6.6.1, as the difference of total energies with and without a core hole, corrected on a surface for the hole's periodic images. Each functional takes the same structure, which r²SCAN+rVV10 in our DFT code relaxed, mostly from a learned potential's proposal. Each element's binding energies are tied to one measured line, so the functionals' agreement on their size shows little, and it's their changes between members that test them. The runs have a frozen core, and on our test molecules r²SCAN's 2p shifts of Al, Si, P and S were on average 6 to 7% larger than all-electron PySCF's, by up to 0.6 eV, and some metals' were off by as large a share or more. A small shift whose initial- and final-state parts nearly cancel can be off by a larger one. A member with unlike atoms of an element gives the sort that its note names. Unless the quantity names an element, that atom can be of another element from one member to the next, as the one that binds comes first. Outside metals each face has its own zero, its vacuum level, so a change of binding energy between faces includes that of their potentials, and spectra wouldn't show it as it stands. Members can differ in their site and coverage, and their own records have the known errors."], "members": [{"member": "Ti(C₅Me₅)(OMe)₃", "note": "1s of O in C11H19O2Ti, bonded to H and Ti, and to Ti of the surface; its sort is unchecked against measurements", "r²SCAN": 537.56, "HSE06": 537.64, "PBEsol": 537.49}, {"member": "Ti(OMe)₄ monomer", "note": "1s of O in C2H7O3Ti, bonded to C and Ti, and to Ti of the surface; its sort is unchecked against measurements", "r²SCAN": 537.24, "HSE06": 537.32, "PBEsol": 537.28}], "agreement": {"margin": 0.1, "all methods": {"on_each_member's_sign": {"agree": 2, "disagree": 0}, "on_each_pair's_order": {"agree": 1, "disagree": 0}}, "HSE06 against r²SCAN": {"on_each_member's_sign": {"agree": 2, "disagree": 0}, "on_each_pair's_order": {"agree": 1, "disagree": 0}, "mean_difference": 0.08, "mean_absolute_difference_as_percent_of_the_mean_size": 0.0, "mean_absolute_difference_in_changes_between_members_as_percent_of_their_mean_size": 0.0}, "PBEsol against r²SCAN": {"on_each_member's_sign": {"agree": 2, "disagree": 0}, "on_each_pair's_order": {"agree": 1, "disagree": 0}, "mean_difference": -0.015, "mean_absolute_difference_as_percent_of_the_mean_size": 0.0, "mean_absolute_difference_in_changes_between_members_as_percent_of_their_mean_size": 34.4}}}, {"quantity": "C 1s binding energy from the clean face's vacuum level, in eV", "methods_and_checks": ["Plane-wave PAW DFT in VASP 6.6.1, as the difference of total energies with and without a core hole, corrected on a surface for the hole's periodic images. Each functional takes the same structure, which r²SCAN+rVV10 in our DFT code relaxed, mostly from a learned potential's proposal. Each element's binding energies are tied to one measured line, so the functionals' agreement on their size shows little, and it's their changes between members that test them. The runs have a frozen core, and on our test molecules r²SCAN's 2p shifts of Al, Si, P and S were on average 6 to 7% larger than all-electron PySCF's, by up to 0.6 eV, and some metals' were off by as large a share or more. A small shift whose initial- and final-state parts nearly cancel can be off by a larger one. A member with unlike atoms of an element gives the sort that its note names. Unless the quantity names an element, that atom can be of another element from one member to the next, as the one that binds comes first. Outside metals each face has its own zero, its vacuum level, so a change of binding energy between faces includes that of their potentials, and spectra wouldn't show it as it stands. Members can differ in their site and coverage, and their own records have the known errors."], "members": [{"member": "Ti(C₅Me₅)(OMe)₃", "note": "1s of C in C11H19O2Ti, bonded to 3 H and O; its sort is unchecked against measurements", "r²SCAN": 291.76, "HSE06": 291.82, "PBEsol": 291.66}, {"member": "Ti(OMe)₄ monomer", "note": "1s of C in C2H7O3Ti, bonded to 3 H and O; its sort is unchecked against measurements", "r²SCAN": 291.6, "HSE06": 291.66, "PBEsol": 291.53}], "agreement": {"margin": 0.1, "all methods": {"on_each_member's_sign": {"agree": 2, "disagree": 0}, "on_each_pair's_order": {"agree": 1, "disagree": 0}}, "HSE06 against r²SCAN": {"on_each_member's_sign": {"agree": 2, "disagree": 0}, "on_each_pair's_order": {"agree": 1, "disagree": 0}, "mean_difference": 0.06, "mean_absolute_difference_as_percent_of_the_mean_size": 0.0, "mean_absolute_difference_in_changes_between_members_as_percent_of_their_mean_size": 0.0}, "PBEsol against r²SCAN": {"on_each_member's_sign": {"agree": 2, "disagree": 0}, "on_each_pair's_order": {"agree": 1, "disagree": 0}, "mean_difference": -0.085, "mean_absolute_difference_as_percent_of_the_mean_size": 0.0, "mean_absolute_difference_in_changes_between_members_as_percent_of_their_mean_size": 18.7}}}, {"quantity": "shift from the substrate's own line, of a surface atom that the species has changed, in eV", "methods_and_checks": ["Plane-wave PAW DFT in VASP 6.6.1, as the difference of total energies with and without a core hole, corrected on a surface for the hole's periodic images. Each functional takes the same structure, which r²SCAN+rVV10 in our DFT code relaxed, mostly from a learned potential's proposal. Each element's binding energies are tied to one measured line, so the functionals' agreement on their size shows little, and it's their changes between members that test them. The runs have a frozen core, and on our test molecules r²SCAN's 2p shifts of Al, Si, P and S were on average 6 to 7% larger than all-electron PySCF's, by up to 0.6 eV, and some metals' were off by as large a share or more. A small shift whose initial- and final-state parts nearly cancel can be off by a larger one. A member with unlike atoms of an element gives the sort that its note names. Unless the quantity names an element, that atom can be of another element from one member to the next, as the one that binds comes first. Outside metals each face has its own zero, its vacuum level, so a change of binding energy between faces includes that of their potentials, and spectra wouldn't show it as it stands. Members can differ in their site and coverage, and their own records have the known errors."], "members": [{"note": "2p3/2 of surface Ti bonded to 5 O, and to O of the species; its own record has a doubt; its sort is unchecked against measurements. Its energy was slow to settle, probably as electrons drifted into a level that the hole pulls down, so every functional's value may include some or all of that transfer.", "r²SCAN": 0.0, "HSE06": 0.06, "PBEsol": 0.05}, {"note": "1s of surface O bonded to 2 Ti, and to Ti of the species; its sort is unchecked against measurements", "r²SCAN": -0.36, "HSE06": -0.39, "PBEsol": -0.34}]}]}